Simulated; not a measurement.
{"formula": "Sr2Pd2In", "space_group": "Immm", "property": "electric field gradients and quadrupole couplings", "method": {"name": "r²SCAN", "program": "our DFT code", "known_error": "In our tests on 74 crystals, none a known magnet or with a U, 83 quadrupole couplings lay typically 10% from the measured ones, but small ones can be far off, and in four salts with nearly degenerate d orbitals Fe's Mössbauer splittings were mostly 1.6 to 3 times too large."}, "notes": ["The gradients are for atoms at rest. Vzz is the tensor's principal value of largest size. A coupling is the size of eQVzz/h, for the isotope's tabulated quadrupole moment Q (Stone, IAEA, INDC(NDS)-0833, 2021).", "Spin–orbit coupling is left out, which can move the gradients at and beside In. In our tests it moved some heavy elements' by next to nothing, and Bi's in Bi₂Se₃ by over half.", "The gradient at Pd is what is left of large parts that cancel. In our repeats of gradients over 0.3 × 10²¹ V/m² that passed our other checks, our DFT code's and VASP's sizes differed by over a quarter at 3 of 36 sites of Pd and 12 of 55 of Pt.", "The gradients are those of the magnetic state, whose order, uneven filling of the orbitals or slight distortion can give a site a gradient or an asymmetry that the structure's symmetry forbids. Where it makes a site's atoms differ, the largest is given. An NQR line leaves out the hyperfine field of that order, which would split it."], "caution": "Some of these results are doubtful; see the notes after them.", "structure": {"cell": {"a": 4.541, "b": 5.983, "c": 9.499}, "sites": [["Sr", "4i", 0, 0, 0.3012], ["Pd", "4g", 0, 0.2605, 0], ["In", "2b", 0, 0.5, 0.5]], "relaxed_in": "r²SCAN", "starting_structure": "a guess, made by putting other elements into a known structure and scaling its cell"}, "values": {"sites": {"Sr": {"Vzz_1e21_V_per_m2": -4.65, "asymmetry": 0.72, "isotope": "87Sr", "quadrupole_coupling_size_MHz": 34.3, "highest_NQR_line_MHz": 5.47}, "Pd": {"Vzz_1e21_V_per_m2": 8.64, "asymmetry": 0.84, "isotope": "105Pd", "quadrupole_coupling_size_MHz": 138, "highest_NQR_line_MHz": 37.5}, "In": {"Vzz_1e21_V_per_m2": 8.99, "asymmetry": 0.47, "Vzz_axis": "along c", "isotope": "115In", "quadrupole_coupling_size_MHz": 168, "highest_NQR_line_MHz": 27.5}}}, "ground_state": {"method": "r²SCAN", "program": "our DFT code", "energy_above_hull_meV_per_atom": 26, "magnetic_order": "ferromagnetic", "kind_of_order_is_decided_in_this_method": false}, "notes_on_the_results": {"notes": ["By Löwdin's projections, In's p orbital along the axis of Vzz holds 0.78 electrons, and the two across it 0.75 each on average. These counts move charge from anions to cations, so they compare only between sites with like neighbours, and to about 0.03 electron. In our tests an imbalance of under 0.2 electron followed the gradient poorly.", "At Sr and Pd, a coarser mesh of k-points may change the gradient by up to a quarter, or by 0.04 × 10²¹ V/m² where it is small.", "Where the asymmetry is near 1, Vzz's sign and axis say little.", "The remaining notes are on the crystal's structure and ground state.", "The crystal lies 26 meV per atom above another structure of this formula, a measured one (COD 7222639) in space group C2/c.", "DFT often gives a metal weak moments that the real one lacks, so this one's may not be real."]}, "run_times": {"this_property": ["Our DFT code, r²SCAN single point with electric field gradients, 2 runs (5 atoms, spin-polarised): 37 s (3,645 k-points) and 46 s (1,568 k-points) on 16 vCPUs.", "Our DFT code, r²SCAN single point (5 atoms, 784 k-points, spin-polarised): 2.6 min on 4 vCPUs (Intel Xeon).", "Together these used 33 vCPU-minutes."]}}